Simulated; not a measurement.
{"formula": "BaAl2Si3O4N4", "space_group": "Cmc2_1", "property": "Bader charges", "method": {"name": "r²SCAN, with Bader's analysis of the density", "program": "our DFT code", "known_error": "In our tests on over 100 crystals, our DFT code's and VASP's mean charges of an element differed by 0.01 e in the median, and by about 0.3 e at most, in perchlorates, where our DFT code's match a calculation with all the electrons."}, "notes": ["A Bader charge is not an oxidation state: in a salt it's usually smaller, and in an alloy it also counts how the atoms share the space.", "Our own script averages the atoms' charges, and gives any maximum of the density on a bond between two like atoms of a non-metal or metalloid to those atoms.", "The remaining notes are on the crystal's structure and ground state.", "The gap in r²SCAN is typically 20 to 30% too narrow, by our tests."], "structure": {"cell": {"a": 5.729, "b": 13.524, "c": 9.508}, "sites": [["Ba", "4a", 0, 0.0165, 0], ["Al", "4a", 0, 0.2873, 0.0377], ["Al", "4a", 0, 0.4736, 0.2541], ["Si", "4a", 0, 0.298, 0.4853], ["Si", "8b", 0.2445, 0.3265, 0.7606], ["O", "4a", 0, 0.4068, 0.4104], ["O", "4a", 0, 0.4068, 0.1016], ["O", "8b", 0.2494, 0.0502, 0.2592], ["N", "4a", 0, 0.2081, 0.35], ["N", "4a", 0, 0.2874, 0.8446], ["N", "8b", 0.246, 0.2893, 0.5881]], "relaxed_in": "r²SCAN", "starting_structure": "a calculated one from the Open Quantum Materials Database"}, "values": {"mean_charges_e": {"Ba": 1.67, "Al": 2.55, "Si": 3.23, "O": -1.7, "N": -2.41}, "mean_basin_volumes_Å3": {"Ba": 26.7, "Al": 3.5, "Si": 3.1, "O": 17.0, "N": 17.8}}, "ground_state": {"method": "r²SCAN", "program": "our DFT code", "energy_above_hull_meV_per_atom": 0, "magnetic_order": "none"}, "run_times": {"this_property": ["Our DFT code, r²SCAN single point with Bader charges (28 atoms, 120 k-points): 22 s on 16 vCPUs (AMD EPYC)."]}}